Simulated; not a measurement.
{"material": "amorphous SiO₂/largely crystalline HfO₂ with an oxide layer of Pr, at 10.9×10¹⁴ cations/cm²", "family": "thinner and thicker dipole layers between amorphous silica and largely crystalline hafnia", "design": {"dopant": "Pr", "codopant": null, "share": 50, "cations": 12}, "added_cations_1e14_per_cm2": {"Pr": 10.88}, "method": "Learned potentials made this structure. NEP89 quenched the two films, and PET-MAD relaxed them, and then, with every mass set to 25 u, melted the middle of the stack at 5000 K, held it at 3200 K for 4.5 ps, cooled it to 1400 K in 9 ps and then to 100 K, and relaxed it. r²SCAN in our DFT code at 500 eV (PAW, Γ point, dipole correction) then relaxed it for up to 12 steps, towards 0.12 eV/Å. Atoms tagged 0 stayed where the potentials put them, and those tagged 2 moved as one body. The undoped stacks' and crystalline oxides' values were calculated beforehand in our DFT code, with the same PAW files. A threshold shift is the vacuum step of a blank, which is the same stack with a layer of HfO₂, less this stack's. The learned potential is poor for open 4f shells, so it melted La in place of Pr, and only the DFT relaxation tells the two apart. There Pr is trivalent, with its 4f electrons held in the core, so their levels are left out of the gap. The blank's layer has as many cations as this one. What HSE06 adds to the blank is taken from a blank with eight. No cell was tested for whether bonds still join the silica to the hafnia.", "check_against_measurements": "At this dose the method failed its check. With La, Al and Y, mean shifts from the blank were 0.37 V off, where predicting no shift gives 0.29, though the three came out in the measured order. From the stack with no layer, which wasn't the check's zero, they were 0.20 V off. The measured values were interpolated or scaled from other doses, and the other elements and quantities are unchecked at this one. No measured shift was compared for Pr.", "limits": "There is no silicon channel, gate metal or fixed charge, and the layer was put at the interface by hand. The potentials have no explicit long-range electrostatics. PET-MAD's energies favour large dipoles more than r²SCAN's do, so it probably exaggerates differences between layers. The slab's free faces can set its gap. The melt's height is fixed by an assumed volume for each oxide, which the added thickness mostly repeats.", "note": "This is one small glass. Its step scatters from glass to glass by 0.6 to 1.2 V, depending on the layer, so only the mean of many is a prediction. A state's shares are as our DFT code divides it among the atoms, and another division would give other shares.", "caution": "Some of these results are doubtful; see the notes after them.", "zero_of_the_shifts": "The blank only adds HfO₂ to HfO₂, which should shift nothing, yet its vacuum step lies 0.41 ± 0.05 V from that of the stack with no layer, for an unknown cause. So the zero of these shifts is unsure by about that much, and those from the blank were mostly more negative than the measured ones.", "threshold_shift_of_all_cells_V": {"mean": -0.858, "standard_error": 0.08, "cells": 127, "mean_from_the_stack_with_no_layer": -0.445}, "r2SCAN": {"vacuum_step_hafnia_less_silica_eV": 0.209, "slab_gap_eV": 3.255, "highest_filled_state_shares": {"Si": 0.01, "O": 0.94, "Hf": 0.02, "Pr": 0.02}, "lowest_empty_state_shares": {"Si": 0.4, "O": 0.58, "Hf": 0.0, "Pr": 0.01}, "threshold_shift_V": -0.914, "largest_force_left_eV_per_angstrom": 0.965, "dopants": {"Pr": {"effective_coordination_number": 6.06, "oxygen_bond_angstrom": 2.453, "share_of_its_oxygens_on_Si": 0.45, "share_of_its_oxygens_on_Hf": 0.52}}, "Si_O_Si_bridges": 39, "oxygens_on_one_Si": 17, "O_O_bonds": 0}, "structure_from_the_learned_potentials": {"cell_angstrom": [10.5, 10.5, 31.0], "elements": "Si Si O O Si O Si O O O O O Si O O O Si O O O O Si O O Si O O O O O Si O O O O O O Si O O Si O O O Si O O O O O O Si O Si O O O Si O Si Si O Si Si Si Si Si O Si O Si O O O O Hf O Hf O O Hf O O Hf Hf Hf O Hf Hf O Hf O O O O O O O O Hf Hf O O O Hf Hf O Hf O O O O O Hf O O Hf Hf O O O Hf O O O O O Hf O O O Hf Hf O O O O Hf Hf Hf O O O O O O O O Pr O Pr O Pr Pr O O Pr O Pr Pr O O O O Pr Pr Pr O O Pr Pr O O O", "tags": "111011001010100101001111001110011000111011100111001000000111101000000110222122221111121121111222212122212212221121122211112111211122212211212121111111111111111111111111111111", "positions_angstrom": [[0.115, 9.019, 10.41], [4.845, 1.154, 13.961], [9.717, 7.726, 9.926], [8.092, 8.083, 7.773], [0.173, 2.686, 9.028], [9.677, 10.312, 10.012], [3.524, 4.917, 7.798], [3.116, 3.634, 6.854], [1.67, 9.157, 9.828], [4.098, 6.416, 5.306], [4.049, 3.146, 11.408], [0.769, 2.7, 5.877], [0.213, 8.984, 13.61], [2.774, 8.664, 6.276], [2.64, 6.227, 7.439], [7.862, 1.582, 9.574], [5.498, 5.743, 5.938], [7.938, 1.886, 15.496], [1.29, 6.825, 5.35], [4.812, 10.078, 5.87], [4.383, 8.834, 10.522], [4.25, 4.623, 10.673], [7.577, 4.071, 14.057], [3.241, 0.67, 10.664], [6.309, 0.128, 6.064], [5.06, 5.32, 7.445], [6.069, 8.233, 12.512], [3.802, 5.628, 11.811], [3.302, 4.578, 9.346], [6.863, 2.955, 7.508], [2.055, 2.389, 6.833], [5.329, 1.815, 9.577], [1.621, 8.411, 14.106], [10.346, 6.828, 7.691], [1.585, 2.335, 8.391], [8.13, 5.674, 8.786], [9.304, 8.209, 13.949], [8.212, 0.335, 10.612], [5.26, 1.062, 12.323], [6.619, 6.899, 5.882], [0.586, 4.929, 14.489], [10.062, 4.996, 13.249], [6.498, 7.212, 10.123], [3.594, 10.123, 8.305], [2.75, 7.057, 6.045], [7.898, 5.25, 11.41], [5.772, 4.706, 10.074], [7.0, 9.742, 10.468], [6.418, 1.572, 5.305], [9.166, 7.465, 5.45], [8.338, 0.88, 12.112], [3.431, 10.082, 6.699], [10.021, 4.987, 5.94], [7.791, 7.989, 6.165], [2.642, 0.963, 6.335], [6.151, 4.342, 5.331], [6.517, 0.387, 7.649], [6.007, 8.535, 10.938], [10.421, 0.001, 14.162], [3.197, 9.769, 9.83], [4.51, 1.638, 10.989], [9.66, 3.036, 7.86], [7.073, 5.686, 10.108], [9.029, 7.041, 8.612], [10.364, 6.546, 6.08], [6.956, 3.012, 5.874], [6.589, 1.735, 8.535], [8.534, 3.008, 5.478], [9.867, 3.431, 6.285], [5.431, 10.424, 14.805], [6.955, 3.165, 15.241], [7.341, 9.453, 5.612], [5.99, 7.412, 25.689], [8.383, 9.16, 23.682], [3.183, 0.411, 25.636], [5.286, 6.411, 16.17], [5.661, 2.161, 23.878], [9.8, 0.407, 24.167], [5.99, 0.412, 25.689], [3.133, 9.162, 23.679], [0.249, 7.525, 20.261], [1.769, 4.154, 21.312], [1.892, 0.456, 21.733], [2.899, 2.319, 21.551], [0.305, 3.833, 19.663], [7.134, 9.16, 25.266], [5.173, 7.694, 17.84], [8.332, 2.029, 21.589], [4.548, 7.411, 24.162], [3.976, 7.839, 15.594], [3.063, 9.198, 21.449], [1.861, 7.242, 21.376], [4.451, 9.324, 19.938], [5.661, 5.66, 23.877], [3.132, 2.162, 23.68], [0.741, 0.408, 25.692], [3.132, 5.664, 23.68], [3.81, 5.05, 16.428], [8.431, 3.912, 25.641], [5.392, 7.292, 19.775], [1.886, 5.658, 25.267], [5.99, 3.912, 25.691], [0.411, 9.16, 23.879], [4.336, 7.434, 21.949], [7.135, 5.66, 25.267], [1.886, 2.159, 25.267], [1.499, 9.277, 16.703], [7.135, 2.16, 25.267], [0.74, 3.909, 25.695], [3.181, 3.911, 25.635], [6.918, 7.887, 21.073], [3.249, 1.461, 16.985], [8.382, 2.162, 23.683], [10.276, 9.363, 17.673], [9.66, 0.374, 22.007], [3.182, 7.411, 25.638], [9.798, 7.409, 24.167], [4.549, 3.912, 24.163], [4.35, 0.418, 22.026], [9.277, 3.796, 21.994], [9.386, 3.703, 18.153], [3.159, 5.611, 21.568], [0.41, 5.659, 23.88], [6.922, 2.449, 20.257], [0.03, 7.383, 18.166], [9.551, 7.534, 21.958], [0.41, 2.159, 23.882], [5.569, 0.772, 20.305], [4.256, 3.919, 22.106], [0.108, 0.739, 18.131], [0.742, 7.409, 25.692], [1.887, 9.158, 25.266], [9.798, 3.908, 24.168], [9.471, 9.27, 19.843], [8.431, 7.411, 25.642], [8.432, 0.41, 25.64], [2.01, 5.764, 14.258], [8.289, 9.175, 21.579], [4.55, 0.412, 24.164], [0.494, 0.507, 20.26], [5.66, 9.162, 23.876], [7.092, 0.271, 21.57], [8.382, 5.663, 23.682], [9.895, 5.676, 20.034], [5.198, 5.93, 14.178], [8.674, 9.828, 16.666], [7.254, 6.763, 15.852], [10.428, 5.645, 15.794], [8.92, 3.269, 12.313], [1.165, 3.405, 14.712], [3.586, 4.08, 14.007], [1.618, 2.17, 19.852], [8.62, 5.73, 17.539], [1.435, 1.173, 15.641], [6.083, 0.472, 18.382], [1.537, 9.233, 19.865], [3.541, 3.489, 18.192], [6.689, 3.944, 16.627], [8.153, 1.768, 17.991], [7.909, 5.596, 21.333], [3.281, 1.505, 14.036], [4.096, 5.76, 19.806], [1.57, 4.609, 18.37], [10.472, 2.91, 10.518], [7.986, 10.184, 14.529], [3.678, 7.606, 13.294], [4.372, 9.888, 17.151], [4.185, 2.163, 20.033], [0.31, 8.955, 11.974], [7.733, 6.434, 13.615], [1.855, 6.828, 16.543], [6.922, 6.032, 19.247], [5.549, 2.56, 14.542], [9.564, 2.006, 20.046]]}, "structure_after_r2SCAN": {"cell_angstrom": [10.5, 10.5, 31.0], "elements": "Si Si O O Si O Si O O O O O Si O O O Si O O O O Si O O Si O O O O O Si O O O O O O Si O O Si O O O Si O O O O O O Si O Si O O O Si O Si Si O Si Si Si Si Si O Si O Si O O O O Hf O Hf O O Hf O O Hf Hf Hf O Hf Hf O Hf O O O O O O O O Hf Hf O O O Hf Hf O Hf O O O O O Hf O O Hf Hf O O O Hf O O O O O Hf O O O Hf Hf O O O O Hf Hf Hf O O O O O O O O Pr O Pr O Pr Pr O O Pr O Pr Pr O O O O Pr Pr Pr O O Pr Pr O O O", "tags": "111011001010100101001111001110011000111011100111001000000111101000000110222122221111121121111222212122212212221121122211112111211122212211212121111111111111111111111111111111", "positions_angstrom": [[0.147, 9.051, 10.338], [4.86, 1.305, 13.838], [9.729, 7.742, 9.918], [8.092, 8.083, 7.773], [0.168, 2.672, 9.039], [9.686, 10.321, 9.927], [3.524, 4.917, 7.798], [3.116, 3.634, 6.854], [1.694, 9.123, 9.722], [4.098, 6.416, 5.306], [4.048, 3.159, 11.359], [0.769, 2.7, 5.877], [0.185, 9.082, 13.497], [2.774, 8.664, 6.276], [2.64, 6.227, 7.439], [7.867, 1.59, 9.532], [5.498, 5.743, 5.938], [8.026, 1.941, 15.141], [1.29, 6.825, 5.35], [4.812, 10.078, 5.87], [4.412, 8.807, 10.504], [4.232, 4.624, 10.613], [7.723, 4.228, 14.039], [3.235, 0.646, 10.652], [6.309, 0.128, 6.064], [5.06, 5.32, 7.445], [6.096, 8.421, 12.539], [3.772, 5.655, 11.714], [3.247, 4.566, 9.321], [6.863, 2.955, 7.508], [2.055, 2.389, 6.833], [5.296, 1.82, 9.52], [1.508, 8.371, 14.021], [10.346, 6.828, 7.691], [1.585, 2.335, 8.391], [8.13, 5.674, 8.786], [9.224, 8.361, 13.657], [8.239, 0.359, 10.562], [5.302, 1.071, 12.227], [6.619, 6.899, 5.882], [0.547, 5.163, 14.178], [10.03, 5.446, 12.947], [6.608, 7.167, 10.305], [3.594, 10.123, 8.305], [2.75, 7.057, 6.045], [7.879, 4.991, 11.361], [5.721, 4.74, 9.97], [7.04, 9.745, 10.388], [6.418, 1.572, 5.305], [9.166, 7.465, 5.45], [8.374, 0.905, 12.055], [3.431, 10.082, 6.699], [10.021, 4.987, 5.94], [7.791, 7.989, 6.165], [2.642, 0.963, 6.335], [6.151, 4.342, 5.331], [6.517, 0.387, 7.649], [6.061, 8.572, 10.95], [10.446, 0.082, 14.083], [3.208, 9.748, 9.818], [4.494, 1.646, 10.94], [9.66, 3.036, 7.86], [7.094, 5.599, 10.121], [9.029, 7.041, 8.612], [10.364, 6.546, 6.08], [6.956, 3.012, 5.874], [6.589, 1.735, 8.535], [8.534, 3.008, 5.478], [9.867, 3.431, 6.285], [5.428, 10.613, 14.738], [7.025, 3.218, 15.061], [7.341, 9.453, 5.612], [6.034, 7.6, 25.348], [8.426, 9.349, 23.34], [3.226, 0.599, 25.295], [5.303, 6.655, 15.882], [5.704, 2.35, 23.536], [9.843, 0.596, 23.826], [6.033, 0.6, 25.348], [3.176, 9.351, 23.338], [0.329, 7.722, 19.927], [1.846, 4.365, 20.929], [1.947, 0.659, 21.403], [2.951, 2.529, 21.219], [0.366, 4.012, 19.264], [7.177, 9.349, 24.925], [5.161, 7.895, 17.547], [8.395, 2.227, 21.24], [4.592, 7.6, 23.821], [3.991, 8.042, 15.289], [3.129, 9.404, 21.112], [1.929, 7.428, 21.021], [4.485, 9.525, 19.597], [5.704, 5.849, 23.536], [3.176, 2.351, 23.338], [0.784, 0.596, 25.351], [3.176, 5.853, 23.339], [3.934, 5.229, 16.147], [8.474, 4.101, 25.3], [5.46, 7.469, 19.457], [1.929, 5.847, 24.926], [6.033, 4.101, 25.349], [0.454, 9.348, 23.538], [4.403, 7.624, 21.593], [7.178, 5.849, 24.926], [1.929, 2.347, 24.926], [1.676, 9.529, 16.493], [7.178, 2.349, 24.926], [0.784, 4.098, 25.354], [3.224, 4.1, 25.294], [6.994, 8.09, 20.741], [3.253, 1.758, 16.724], [8.425, 2.351, 23.341], [10.361, 9.567, 17.38], [9.726, 0.567, 21.672], [3.225, 7.6, 25.297], [9.841, 7.597, 23.826], [4.592, 4.101, 23.822], [4.409, 0.583, 21.694], [9.341, 3.984, 21.646], [9.439, 3.889, 17.806], [3.23, 5.8, 21.231], [0.453, 5.848, 23.539], [6.986, 2.632, 19.913], [0.12, 7.575, 17.827], [9.618, 7.718, 21.604], [0.453, 2.348, 23.541], [5.629, 0.961, 19.971], [4.31, 4.111, 21.771], [0.148, 0.984, 17.732], [0.785, 7.597, 25.351], [1.93, 9.346, 24.925], [9.841, 4.097, 23.827], [9.557, 9.476, 19.497], [8.474, 7.6, 25.3], [8.475, 0.598, 25.298], [2.06, 5.824, 14.047], [8.354, 9.38, 21.24], [4.593, 0.601, 23.823], [0.564, 0.714, 19.948], [5.704, 9.35, 23.535], [7.162, 0.461, 21.224], [8.425, 5.852, 23.341], [9.972, 5.875, 19.654], [5.245, 6.061, 13.92], [8.701, 9.913, 16.456], [7.313, 6.912, 15.602], [10.461, 5.846, 15.528], [9.248, 3.228, 12.568], [0.814, 3.52, 14.231], [3.677, 4.22, 13.842], [1.674, 2.367, 19.515], [8.747, 5.951, 17.256], [1.386, 1.431, 15.473], [6.104, 0.652, 18.071], [1.596, 9.439, 19.537], [3.639, 3.697, 17.932], [6.761, 3.82, 16.497], [8.178, 1.903, 17.707], [8.06, 5.837, 20.978], [3.305, 1.704, 13.853], [4.17, 5.917, 19.465], [1.63, 4.792, 17.978], [10.481, 2.9, 10.529], [7.876, 10.203, 14.349], [3.631, 7.663, 13.07], [4.284, 10.094, 16.923], [4.249, 2.35, 19.736], [0.452, 9.1, 11.878], [7.773, 6.49, 13.352], [1.898, 7.001, 16.263], [6.988, 6.243, 18.91], [5.621, 2.722, 14.29], [9.617, 2.168, 19.696]]}, "notes_on_the_results": {"known_limit": "Where our DFT code holds a lanthanide's 4f shell in the core, it uses pslibrary's PAW files with an added f projector. That projector was set by agreement with VASP, so a repeat in VASP isn't wholly independent. "}, "run_times": ["melt and quench of 2 cells with the learned potential PET-MAD, 64 runs (174 atoms): 2,315 to 6,805 s each on 4 vCPUs (AMD EPYC, Intel Xeon).", "r²SCAN relaxation in our DFT code, 128 runs (174 atoms): 188 to 1,014 s each on 16 vCPUs (AMD EPYC, Intel Xeon).", "HSE06 single point in our DFT code, 4 runs (174 atoms): 614 to 946 s each on 16 vCPUs (AMD EPYC, Intel Xeon)."]}